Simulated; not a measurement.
{"formula": "LaIn3", "space_group": "Pm-3m", "property": "sound speeds, the Debye temperature, and rough estimates of the thermal conductivity", "method": {"name": "Christoffel's equation for sound, starting from the crystal as relaxed in BEEF-vdW", "program": "VASP 6.6.1", "run_in": "BEEF-vdW", "by_quantity": ["Debye temperature, longitudinal speed of sound, transverse speed of sound: BEEF-vdW, from the elastic constants"], "in_general": "The elastic constants, from strained cells in the ground state's own method, give the speeds and the Debye temperature. Cahill's model gives the conductivity of a glass, and Slack's formula a rough one for the crystal, with no scattering calculated and the anharmonicity guessed from Poisson's ratio. In our test on 51 measured crystals, with r²SCAN's elastic constants, Slack's was typically off by a factor of 2.6, either way. The ground state's own program gives the stresses. Our own scripts fit the elastic constants to them, and apply the published formulas."}, "values": {"longitudinal_sound_speed_of_a_polycrystal_in_km/s": 3.38, "shear_sound_speed_of_a_polycrystal_in_km/s": 1.91, "Debye_mean_of_the_sound_speeds_in_km/s": 2.12, "highest_sound_speed_in_any_direction_in_km/s": 3.47, "lowest_sound_speed_in_any_direction_in_km/s": 1.75, "acoustic_impedance_of_a_polycrystal_in_MRayl": 24.0, "Debye_temperature_from_the_elastic_constants_in_K": 207, "least_lattice_thermal_conductivity_at_300_K_by_Cahill's_model_in_W/(m_K)": 0.42, "lattice_thermal_conductivity_at_300_K_by_Slack's_formula_in_W/(m_K)": null}, "structure": {"cell": {"a": 4.831}, "sites": [["La", "1a", 0, 0, 0], ["In", "3c", 0, 0.5, 0.5]], "relaxed_in": "BEEF-vdW", "starting_structure": "a calculated one from the Materials Project"}, "notes_on_the_results": {"notes": ["Sound, from the elastic constants by VASP's BEEF-vdW: in a polycrystal 3.38 km/s lengthwise and 1.91 in shear, from a bulk modulus of 46.6 GPa, a shear modulus of 26.0 GPa and a density of 7.12 g/cm³. Its acoustic impedance is 24.0 MRayl.", "The three waves' speeds in km/s are 3.26, 2.03 and 2.03 along a. Over all directions they range from 1.75 to 3.47.", "Debye temperature: 207 K, from a mean speed of 2.12 km/s, which is over the single crystal's directions and weights the slowest waves most.", "Cahill's model gives 0.42 W/(m K) at 300 K for the conductivity that its lattice would have as a glass, which is roughly the least that it could have.", "In BEEF-vdW it is a metal, whose electrons carry and scatter heat, so Slack's estimate is left out."]}, "run_times": {"this_calculation": ["The learned potential PET-OMat, finite-difference Hessian to precondition DFT's relaxation, 2 runs (4 atoms): 1 s each on 4 vCPUs (Intel Xeon).", "VASP, BEEF-vdW relaxation in a fixed cell for the elastic constants, 2 runs (4 atoms, 15×15×15 k-mesh, 1 step): 3.2 to 5.0 min each on 16 vCPUs (AMD EPYC).", "Together these used 2.2 vCPU-hours."]}}